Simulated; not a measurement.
{"material": "amorphous Hf₇₉Y₂₁ oxynitride with 8% N", "nominal_atomic_percent": {"Hf": 27.99, "N": 5.17, "O": 59.4, "Y": 7.44}, "how_its_cells_were_made": "The learned potential PET-MAD-S 1.6 cooled 6 melts of about 97 atoms (starting temperature 4100 to 4500 K) at 97 to 270 K/ps, with its pressure corrected to DFT's, to 45% of their starting temperature, and then to 300 K in a few ps. VASP, in r²SCAN+rVV10 without spin, then relaxed each glass's atoms and volume at 0 K. Springs kept the hot anions from pairing. So fast a quench leaves more disorder than a real glass has, and the composition may really crystallise or unmix.", "cell": "Number 3 of 6. One cell's values scatter about the glass's.", "atoms_in_the_cell": {"Hf": 27, "N": 5, "O": 57, "Y": 7}, "structure": {"method": "A learned potential's quench, last relaxed in r²SCAN+rVV10 by our DFT code.", "cubic_cell_side_angstrom": 10.701, "positions_angstrom": {"Hf": [[3.31, 2.56, 10.44], [1.24, 9.43, 2.26], [6.17, 2.06, 4.65], [4.05, 6.22, 8.7], [8.94, 4.14, 9.86], [7.35, 7.34, 8.26], [9.46, 6.32, 6.27], [3.77, 4.21, 5.9], [10.57, 9.47, 8.16], [5.75, 4.6, 0.19], [0.27, 1.25, 10.15], [5.77, 2.03, 8.58], [9.7, 2.14, 6.83], [7.62, 8.26, 3.52], [0.69, 3.97, 1.27], [5.36, 7.16, 5.59], [4.32, 9.95, 4.43], [3.59, 5.15, 2.59], [0.3, 3.83, 4.43], [1.21, 4.74, 8.31], [10.38, 6.56, 3.05], [1.85, 7.31, 5.73], [0.94, 7.03, 0.18], [7.64, 4.42, 2.84], [10.17, 9.61, 4.99], [3.24, 9.85, 10.02], [9.06, 9.27, 0.37]], "N": [[9.83, 2.67, 0.35], [1.54, 5.81, 1.92], [10.3, 8.01, 1.62], [5.71, 8.36, 4.0], [9.86, 4.43, 2.79]], "O": [[10.45, 8.19, 9.68], [6.01, 6.26, 9.56], [5.61, 4.35, 2.2], [7.52, 2.23, 2.98], [6.74, 0.44, 8.55], [2.2, 6.06, 9.54], [9.45, 7.72, 4.65], [8.46, 5.65, 8.13], [6.02, 8.36, 7.16], [4.42, 3.01, 4.37], [2.19, 8.66, 0.56], [5.64, 0.28, 5.62], [0.36, 6.37, 7.43], [6.8, 4.09, 4.64], [7.4, 8.67, 1.64], [9.58, 10.7, 6.61], [7.69, 4.72, 0.69], [10.14, 3.59, 8.26], [8.23, 0.27, 1.12], [2.29, 3.4, 7.13], [4.12, 8.13, 9.36], [5.42, 2.44, 0.05], [0.05, 10.61, 1.0], [2.28, 4.0, 4.34], [2.99, 10.16, 2.87], [8.26, 10.01, 4.38], [10.51, 5.32, 10.4], [8.92, 8.29, 7.31], [0.84, 2.5, 2.71], [8.14, 6.35, 3.06], [7.37, 6.5, 5.94], [4.05, 5.86, 4.49], [5.24, 2.89, 6.78], [9.41, 4.24, 5.87], [0.2, 10.66, 3.55], [2.28, 0.9, 0.22], [7.58, 8.46, 9.84], [4.19, 4.27, 9.47], [4.94, 10.07, 0.41], [2.76, 5.9, 7.01], [0.81, 8.86, 6.38], [0.23, 2.06, 5.36], [5.16, 5.52, 7.0], [9.54, 10.61, 9.46], [3.87, 1.22, 8.88], [7.13, 3.49, 8.99], [5.12, 0.85, 3.23], [4.48, 6.16, 1.01], [0.48, 5.88, 4.92], [0.44, 1.26, 8.09], [1.2, 8.1, 3.87], [3.59, 8.34, 5.69], [1.53, 3.29, 9.96], [1.86, 9.93, 8.56], [3.04, 3.42, 1.58], [7.74, 2.0, 6.29], [2.94, 0.57, 5.24]], "Y": [[6.24, 0.83, 1.38], [2.83, 1.79, 3.39], [5.7, 8.02, 0.4], [7.13, 4.33, 6.76], [2.39, 1.1, 7.18], [7.32, 10.24, 6.71], [9.53, 1.39, 2.4]]}}, "density": {"method": "The volume that VASP's r²SCAN+rVV10 gave after the learned potential's quench.", "known_error": "It was 4% from the measured density (root mean square) in 45 oxide glasses and dense films.", "g_per_cm3": 8.71}, "thermal_conductivity": {"method": "Calculated by the harmonic theory of Allen and Feldman, in r²SCAN+rVV10 without spin, by our plane-wave PAW DFT code. That relaxed the cell's atoms again at its volume, to 0.003 eV/Å, and found its force constants by perturbation theory, at 500 eV and Γ. They were interpolated to 4×4×4 wavevectors, with the long-ranged forces of the Born charges. A mode's diffusivity sums its couplings to the others by the heat flux, and we gave that sum's delta function a Gaussian's standard deviation of 1.1 meV, which is four spacings of the lower half of the modes. The modes have Bose–Einstein statistics, and the structure is frozen at every temperature. Anharmonicity, the long free paths of sound waves, any electrons' heat and a film's interfaces are left out.", "known_error": "It usually reads low, and it failed its check on films. For about 55 bulk oxide glasses at room temperature, it gave a median 0.8 of the measured value, and 0.65 to 1.1 for eight in ten. About a quarter of those were measured as diffusivities, which we multiplied by our own heat capacities. For 19 oxide and nitride films the median was 0.8 too, but that range was 0.5 to 1.6, and it predicted the changes between one laboratory's films no better than assuming none. In–Zn and In–Ga–Zn oxides read 0.45 to 0.75, and no oxide of Hf or Zr could be checked. Other temperatures are nearly unchecked, and the cold values can be much lower still, as Si₃N₄'s was at 100 K.", "at_300_k_w_per_m_k": 0.842, "along_x_y_and_z_at_300_k_w_per_m_k": [0.873, 0.837, 0.816], "by_temperature_w_per_m_k": {"100 K": 0.428, "150 K": 0.584, "200 K": 0.7, "250 K": 0.783, "300 K": 0.842, "400 K": 0.914, "500 K": 0.954, "600 K": 0.978}}, "dielectric_response": {"method": "Perturbation theory in r²SCAN+rVV10 by our DFT code, on a shifted 2×2×2 mesh, with the ions' part from the harmonic modes at Γ. One soft mode can dominate that part in a cell.", "known_error": "These weren't themselves checked against measurements. In 356 oxide cells both constants were a median 2% above those of a method in VASP, whose static constant erred by about 25% against measured oxides. That one was 1.6 to 1.8 times too high for five of nine films with much La or Zr, and only 0.4 to 0.6 of the four highest measured constants, those of Nb₂O₅, SrTa₂O₆, LaLuO₃ and a bismuth borate.", "electronic_dielectric_constant": 4.53, "static_dielectric_constant": 21.8, "mean_born_charges_e": {"Hf": 4.9, "N": -3.12, "O": -2.52, "Y": 3.9}}, "notes_on_the_results": {"remarks": ["1 of the 6 melts showed Bragg peaks at first, and ended amorphous only when cooled again, faster."]}, "run_times": ["r²SCAN+rVV10 relaxation, perturbation theory with a field and Allen–Feldman sums in our DFT code (96 atoms): 765 s on 16 vCPUs (AMD EPYC)."]}